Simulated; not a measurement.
{"subject": "Diffusion of one Au adatom on Mo(110) under 3% of biaxial tension", "series": ["Adatoms on Mo(110) under 3% of biaxial tension, in which the adatom changes", "Au adatoms on Mo(110), under strain, in which the biaxial strain changes"], "substrate": "The cell has Mo₆₄ and one adatom, in 11.22 × 11.22 Å at 109°, and is 22.2 Å high. It was cut from the bcc crystal (a = 3.143 Å in r²SCAN+rVV10), with close-packed rows along x, and its lowest 32 atoms are held. The clean slab was relaxed in each semilocal method, also from one random shake, which found nothing lower by over 0.02 eV. No other reconstruction was tried, whatever the real face does.", "method": {"r²SCAN+rVV10": "Plane-wave PAW in the DFT code, with a cutoff of 450 eV (the middle of a smooth one), 3 × 3 k-points centred on Γ, Gaussian smearing of 0.15 eV extrapolated to zero, and a dipole correction. Sites and saddles were run without spin, unless a test of each found a lower magnetic state. Each site and saddle is converged to 0.03 eV/Å on DFT's own forces, and each saddle's DFT curvature along its path is negative or nearly zero, unless a doubt says otherwise. Forces had an SCF tolerance of 1e-6 eV an atom, which is looser than the default. Each energy had the default, and the program's search for lower electronic states.", "PBEsol": "Converged in the same way at its own lattice constant (-0.4%), with a cutoff of 420 eV. Its points began at r²SCAN+rVV10's, and it had no search of its own for other sites or paths.", "RPBE": "Converged in the same way at its own lattice constant (+1.0%), with a cutoff of 420 eV. Its points began at r²SCAN+rVV10's, and it had no search of its own for other sites or paths.", "search": "The learned potential PET-MAD-S v1.6.0 and then PET-OMat-S v1.0.0, corrected to this case's 7 r²SCAN+rVV10 points, proposed the structures. From 6 unlike places it found 1 site and traced 2 paths between sites, and 3 exchanges with one surface atom, of which DFT followed the lowest if it came within about 0.6 eV of the hops. Every energy here is DFT's, but which sites a saddle joins, and the stability of each point in other directions, rest on that corrected potential. An exchange that DFT didn't follow can still end far below the adatom's lowest site.", "left_out": "The energies have no zero-point or thermal part, and no spin–orbit coupling. The cell is neutral, and the surface has no defects but those named."}, "known_errors": ["No measurement on a strained, capped, alloyed or partly covered metal was compared. Against 87 measured barriers on flat faces, mostly of metals, r²SCAN+rVV10's median error is 26% (0.08 eV), more often too high than too low, which misses our mark of 20%. Between cases that share an adatom or a substrate and differ by over 0.1 eV, it has the right order in 169 of 186 pairs, with a mean error of 47% of the mean difference. The measurements have errors too, and those of different laboratories sometimes differ severalfold. On the 67 that all three have, the median errors are 25% in r²SCAN+rVV10, 26% in PBEsol and 19% in RPBE.", "Against 26 measured adsorption energies of metal atoms, nearly all on metals, r²SCAN+rVV10's median error is 26% (0.53 eV; always guessing the measured median gives 15%), and it binds too strongly in 21. That misses our mark of 10%.", "A harder search from other starts, begun on another potential, was made for 24 random cases of this sort. It changed none of 31 barriers by over 0.03 eV, and 2 more had a value in only one of the searches. Rearranged structures are only met by chance, and it met one over 0.1 eV below the usual search's lowest in 1 of those cases. In one its lowest site was 1.6 eV (20%) higher.", "In 15 random cases on flat metals, two more layers with a finer k-mesh and more vacuum changed barriers by a mean of 0.01 eV (2% of their mean size) and at most 0.03 eV, and adsorption energies by a mean of 0.04 eV (1% or less of their mean size) and at most 0.14 eV. In 1 case the larger cell gave no barrier. In one more the two cells' lowest sites were unlike structures, 2.8 eV apart.", "In 11 random cases on flat metals, a wider cell changed barriers by a mean of 0.01 eV (3% of their mean size) and at most 0.07 eV, and adsorption energies by a mean of 0.04 eV (1% of their mean size) and at most 0.11 eV. In one more the two cells' lowest sites were unlike structures, 1.1 eV apart."], "meanings": "An adsorption energy is from the clean slab and the free atom, and is negative where the atom binds. A barrier for hopping is the highest saddle on the lowest route that was found from the adatom's lowest site to a copy of it, less that site's energy. A structure counts as rearranged, and not as a site, if an atom of the slab has left its place, or if the adatom lies over 2 Å below where it would touch the slab from above (by covalent radii).", "energies_eV": {"barrier for hopping, in the easiest direction": {"r²SCAN+rVV10": 0.228, "PBEsol": 0.238, "RPBE": 0.163}, "adsorption energy": {"r²SCAN+rVV10": -4.192, "PBEsol": -4.127, "RPBE": -3.191}}, "agreement_between_methods": ["The barrier for hopping spans 0.075 eV among these 3 methods, or 36% of their mean size.", "The adsorption energy spans 1.001 eV among these 3 methods, or 26% of their mean size.", "They agree on the sign of each energy that more than one of them gives."], "rates_per_second": {"about": "At 25, 100, 250 and 400 °C, for crossing one copy of that saddle from the site that its barrier counts from, by transition-state theory with no tunnelling or recrossing. Every method takes r²SCAN+rVV10's prefactors, which treat the adatom alone, on a held slab, as a quantum harmonic oscillator. The prefactors haven't been checked against measurements, and an error of 0.1 eV in a barrier changes a rate 49-fold at 25 °C and 5.6-fold at 400 °C.", "hopping, in the easiest direction": {"prefactor": "8.5e11, 8.5e11, 8.5e11, 8.5e11 (from vibrations of 0.9, 1.9 and 3.3 THz at the site, and 2.0 and 3.4 THz across the saddle)", "note": "The barrier is under 3 kT from 400 °C in RPBE. The motion is then no longer by separate hops, and the rate is only a scale.", "r²SCAN+rVV10": "1.2e8, 7.1e8, 5.4e9, 1.7e10", "PBEsol": "8.1e7, 5.2e8, 4.4e9, 1.4e10", "RPBE": "1.5e9, 5.4e9, 2.3e10, 5.1e10", "fastest_over_slowest": "19, 10, 5.3, 3.6"}}, "routes_in_r²SCAN+rVV10": {"barrier for hopping, in the easiest direction": "Routes of this height span the whole plane. On the corrected potential one of them has 2 moves, of 2.2 and 0.8 Å, and advances by (0.9, -2.6) Å."}, "sites_and_saddles_in_r²SCAN+rVV10": {"lowest site": {"place": "0.4 Å from a threefold site", "nearest_neighbours_A": "2 Mo at 2.69, 1 Mo at 2.80", "height_over_the_clean_slab's_outermost_atom_A": 2.03, "most_displaced_atom_of_the_slab": "Mo, by 0.09 Å", "adatom's_Bader_charge_e": -0.61, "adatom's_Hirshfeld_moment_muB": 0.0, "change_in_the_work_function_eV": -0.06, "atoms_around_the_adatom_A": "Au 0.00 0.00 0.00; Mo -1.33 -1.14 -2.03; Mo 0.64 1.64 -2.03; Mo 1.60 -1.13 -2.00; Mo -2.19 1.55 -2.00; Mo -0.31 0.22 -4.07"}, "saddle of the hop": {"energy_over_the_lowest_site_eV": 0.228, "place": "a short bridge", "nearest_neighbours_A": "2 Mo at 2.62", "height_over_the_clean_slab's_outermost_atom_A": 2.14, "most_displaced_atom_of_the_slab": "Mo, by 0.12 Å", "adatom's_Bader_charge_e": -0.57, "adatom's_Hirshfeld_moment_muB": 0.0, "change_in_the_work_function_eV": -0.08, "adatom's_rough_share_of_the_motion_along_the_path": 0.98, "atoms_around_the_adatom_A": "Au 0.00 0.00 0.00; Mo 1.52 -0.03 -2.14; Mo -1.52 0.02 -2.14; Mo 0.45 2.65 -2.13; Mo -0.45 -2.65 -2.13; Mo -2.34 2.66 -2.12; Mo 2.34 -2.66 -2.12"}}, "clean_surface": {"work_function_eV": {"r²SCAN+rVV10": 4.62, "PBEsol": 4.6, "RPBE": 4.31}, "top_layer's_d_band_centre_from_the_Fermi_level_eV": {"r²SCAN+rVV10": {"Mo": -0.19}}}, "free_atom": {"moment_muB": {"r²SCAN+rVV10": 1.0, "PBEsol": 1.0, "RPBE": 1.0}}, "run_times": ["r²SCAN+rVV10 relaxation of a bulk metal in the DFT code (1 atoms): 9 s on 8 vCPUs (AMD EPYC).", "r²SCAN+rVV10 relaxation of a clean slab (64 atoms): 474 s on 16 vCPUs (AMD EPYC).", "search for sites and paths on the learned potential PET-MAD-S v1.6.0 (65 atoms): 210 s on 8 vCPUs (AMD EPYC).", "r²SCAN+rVV10 single points that steer the search in the DFT code (65 atoms): 96 s on 16 vCPUs (AMD EPYC).", "search for sites and paths on the learned potential PET-OMat-S v1.0.0, corrected to the DFT points so far, 2 runs (65 atoms): 62 to 119 s each on 8 vCPUs (AMD EPYC, Intel Xeon).", "r²SCAN+rVV10 points that settle a minimum, and its search for lower states, in the DFT code (65 atoms): 1,069 s on 16 vCPUs (Intel Xeon).", "r²SCAN+rVV10 points that settle a saddle, and its search for lower states, in the DFT code (65 atoms): 707 s on 16 vCPUs (Intel Xeon).", "r²SCAN+rVV10 single point of a clean slab, with the search for lower states, in the DFT code (64 atoms): 495 s on 16 vCPUs (AMD EPYC).", "r²SCAN+rVV10 states of a free atom in the DFT code (1 atoms): 21 s on 8 vCPUs (AMD EPYC).", "r²SCAN+rVV10 single points for the adatom's vibrations in the DFT code, 2 runs (65 atoms): 372 to 375 s each on 16 vCPUs (AMD EPYC 9755).", "PBEsol relaxation of a bulk metal in the DFT code (1 atoms): 7 s on 8 vCPUs (AMD EPYC).", "PBEsol relaxation of a clean slab, 2 runs (64 atoms): 24 to 215 s each on 16 vCPUs (AMD EPYC).", "PBEsol single point of a clean slab, with the search for lower states, in the DFT code (64 atoms): 201 s on 16 vCPUs (AMD EPYC).", "PBEsol states of a free atom in the DFT code (1 atoms): 10 s on 8 vCPUs (AMD EPYC).", "PBEsol points that settle a minimum, and its search for lower states, in the DFT code (65 atoms): 754 s on 16 vCPUs (Intel Xeon).", "PBEsol points that settle a saddle, and its search for lower states, in the DFT code (65 atoms): 834 s on 16 vCPUs (Intel Xeon).", "RPBE relaxation of a bulk metal in the DFT code (1 atoms): 7 s on 8 vCPUs (AMD EPYC).", "RPBE relaxation of a clean slab, 2 runs (64 atoms): 21 to 358 s each on 16 vCPUs (AMD EPYC).", "RPBE single point of a clean slab, with the search for lower states, in the DFT code (64 atoms): 297 s on 16 vCPUs (AMD EPYC).", "RPBE states of a free atom in the DFT code (1 atoms): 9 s on 8 vCPUs (AMD EPYC).", "RPBE points that settle a minimum, and its search for lower states, in the DFT code (65 atoms): 1,297 s on 16 vCPUs (Intel Xeon).", "RPBE points that settle a saddle, and its search for lower states, in the DFT code (65 atoms): 420 s on 16 vCPUs (Intel Xeon)."]}